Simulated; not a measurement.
{"formula": "Sn3SbTe2", "space_group": "I4mm", "property": "Mössbauer parameters", "of": {"nucleus": "121Sb"}, "method": {"name": "r²SCAN+rVV10", "program": "dft", "known_error": "In our tests its isomer shifts missed 16 measured ones by 0.5 mm/s on average, and its quadrupole couplings missed 83 measured ones of various elements, three of them Sb's, by 10% in the median."}, "notes": ["The parameters are for atoms at rest. Velocities are for the γ ray of 37.13 keV. The coupling is eQVzz, for the ground level's tabulated quadrupole moment Q of −543 mb (Stone, IAEA, INDC(NDS)-0833, 2021).", "The isomer shift is against InSb, from the density at the nucleus by a straight line that is fitted to the measured shifts of 16 sites. In our tests that line put InSb itself at +0.47 mm/s, and not at zero. How well it ranks similar crystals hasn't been tested.", "Spin–orbit coupling is left out, which can move the gradients at and beside Sn, Sb and Te. In our tests it moved some heavy elements' by next to nothing, and Bi's in Bi₂Se₃ by over half."], "caution": "Some of these results are doubtful; see the notes after them.", "structure": {"cell": {"a": 4.39, "c": 19.048}, "sites": [["Sn", "2a", 0, 0, 0], ["Sn", "2a", 0, 0, 0.3256], ["Sn", "2a", 0, 0, 0.6612], ["Sb", "2a", 0, 0, 0.1675], ["Te", "2a", 0, 0, 0.5023], ["Te", "2a", 0, 0, 0.8364]], "relaxed_in": "r²SCAN+rVV10", "starting_structure": "a calculated one from the Alexandria database"}, "values": {"sites": {"Sb": {"isomer_shift_mm_per_s": -1.15, "quadrupole_coupling_mm_per_s": 4.73, "Vzz_1e21_V_per_m2": -10.8, "asymmetry": 0, "Vzz_axis": "along c (towards a neighbouring Sn)"}}}, "ground_state": {"method": "r²SCAN+rVV10", "program": "dft", "energy_above_hull_meV_per_atom": 23, "magnetic_order": "none"}, "notes_on_the_results": {"notes": ["At Sb, a coarser mesh of k-points changes the quadrupole coupling by 0.68 mm/s.", "By Löwdin's projections, Sb's valence shell holds 1.67 s and 3.38 p electrons, of which the p orbital along the axis of Vzz holds 1.18 electrons, and the two across it 1.10 each on average. These counts move charge from anions to cations, so they compare only between sites with like neighbours, and to about 0.03 electron. In our tests an imbalance of under 0.2 electron followed the gradient poorly. In a few test crystals an s electron was worth about −19 mm/s of shift, and a p electron +1."]}, "run_times": {"this_property": ["r²SCAN+rVV10 single point with electric field gradients (6 atoms, 2,352 k-points): 16 s on 16 vCPUs (Intel Xeon).", "r²SCAN+rVV10 single point with electric field gradients (6 atoms, 1,125 k-points): 28 s on 4 vCPUs (AMD EPYC).", "r²SCAN+rVV10 single point (6 atoms, 512 k-points): 32 s on 4 vCPUs (AMD EPYC).", "Together these used 8.3 vCPU-minutes."]}}